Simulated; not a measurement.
{"formula": "Ag2Si2O5", "space_group": "Pbcn", "property": "electronic permittivity and Born charges", "method": {"name": "HSE06 perturbation theory, with the ions held, on the structure from r²SCAN", "program": "dft", "known_error": "In our tests of HSE06 on 19 crystals without moments, the electronic permittivity was typically 2% from the measured one, and at worst 35% too low."}, "notes": ["The indices and the reflectance, at normal incidence, hold well below the gap and above the vibrations, and the polarisability is by Clausius and Mossotti's relation. A single permittivity is a mean over directions, and the single index and the reflectance follow from the mean electronic permittivity. The principal indices are listed lowest first, and the birefringence is their spread.", "Tensors have x along a and y in the plane of a and b, and a Born tensor is that of the atom at its site's listed position, with a row for each direction of the field. An element's sites are numbered in the structure's order.", "The remaining notes are on the crystal's structure and ground state.", "r²SCAN puts Cu's and Ag's filled d levels too high, so such a compound's gap is typically 0.8 to 1.5 eV too narrow, and can close."], "caution": "Some of these results are doubtful; see the notes after them.", "structure": {"cell": {"a": 6.337, "b": 4.922, "c": 16.201}, "sites": [["Ag", "8d", 0.1163, 0.2285, 0.0384], ["Si", "8d", 0.1076, 0.2352, 0.8381], ["O", "4c", 0, 0.7037, 0.25], ["O", "8d", 0.0453, 0.3041, 0.586], ["O", "8d", 0.1751, 0.0855, 0.3434]], "relaxed_in": "r²SCAN", "starting_structure": "a calculated one from the Materials Cloud three-dimensional crystals database, as copied in the data set Massive Atomic Diversity"}, "values": {"electronic_permittivity": 3.0, "refractive_index": 1.73, "principal_refractive_indices": [1.689, 1.733, 1.774], "birefringence": 0.085, "reflectance_below_the_gap": 0.072, "electronic_polarisability_Å3_per_formula_unit": 12.1, "electronic_permittivity_tensor": [[3.0, 0, 0], [0, 3.15, 0], [0, 0, 2.85]], "born_charges_e": [{"site": "Ag", "mean": 1.24, "tensor": [[1.34, -0.08, 0.23], [-0.06, 1.35, -0.05], [0.14, -0.05, 1.04]]}, {"site": "Si", "mean": 3.44, "tensor": [[3.18, -0.21, -0.04], [0.26, 3.18, 0.05], [0.12, -0.07, 3.97]]}, {"site": "O1", "mean": -1.95, "tensor": [[-1.45, 0, -0.89], [0, -1.05, 0], [-0.99, 0, -3.35]]}, {"site": "O2", "mean": -1.83, "tensor": [[-1.84, -0.16, 0.45], [-0.11, -1.69, 0.05], [0.41, 0.14, -1.97]]}, {"site": "O3", "mean": -1.88, "tensor": [[-1.94, -0.77, 0.12], [-0.79, -2.32, 0], [0.14, -0.09, -1.36]]}]}, "ground_state": {"method": "r²SCAN", "program": "dft", "energy_above_hull_meV_per_atom": 40, "magnetic_order": "none"}, "notes_on_the_results": {"notes": ["The structure's stability wasn't tested in HSE06. In r²SCAN a vibration at Γ is imaginary, at 27i cm⁻¹."]}, "run_times": {"this_property": ["HSE06 single point (36 atoms, 12 k-points): 28 s on 16 vCPUs (AMD EPYC).", "HSE06 DFPT permittivity and Born charges with their ground state (36 atoms, 12 k-points, further k-points of its own for the field's response): 2.1 min on 32 vCPUs (AMD EPYC).", "Together these used 75 vCPU-minutes."]}}